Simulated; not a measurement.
{"formula": "Hf2Co2Ga", "space_group": "Immm", "property": "optical response and colour of a metal", "method": {"name": "r²SCAN", "program": "dft", "known_error": "In our tests on 21 metals, its reflectance near 633 nm missed the measured one by 4 percentage points in the median, but by 19 to 28 in copper, TiN and AuAl₂, and in an earlier test by 38 in VN."}, "notes": ["The spectrum is that of independent particles, without local fields or spin–orbit coupling. The free electrons' damping isn't calculated, but taken as 0.1 eV. The transitions between bands are smeared by 0.1 eV, and their lifetimes, which would smooth peaks and dips, are left out.", "A reflectance is a flat surface's at normal incidence, and the colour is that of its mirror reflection in daylight. They and ε are means over polarisations. The film is free-standing and has that mean ε, and the sunlight is AM1.5G. The sphere is far smaller than the wavelength, and a value for a range is a mean over photon energy.", "These are the figures of the magnetic order that is given, and can change much with that order. The plasma energy and colour can be far off if the moments are false.", "The lowest plasmon is taken as the first energy at which ε₁ rises through zero with an ε₂ under 2, or under 5 if that zero is sharp. The strongest peak of energy loss can lie far higher. Over 8 eV ε₁ often grazes zero, so the plasmon can be many eV wide, and another zero could have counted. Its energy hasn't been tested against measurement.", "The remaining notes are on the crystal's structure and ground state.", "r²SCAN puts the magnetic metals Cr, Fe and Co too low in energy beside many of their compounds, so one that has been made can seem unstable, most of all where that element is among its competing phases.", "r²SCAN can give a metal moments that are too large, or that the real one lacks, and can choose the wrong order."], "structure": {"cell": {"a": 4.014, "b": 5.094, "c": 7.609}, "sites": [["Hf", "4i", 0, 0, 0.293], ["Co", "4g", 0, 0.2822, 0], ["Ga", "2b", 0, 0.5, 0.5]], "relaxed_in": "r²SCAN", "starting_structure": "a calculated one, made by putting other elements into a structure from the Materials Project or the Crystallography Open Database and relaxing it with the learned potential PET-OMat"}, "values": {"unscreened_plasma_energy_of_free_electrons_eV": 3.92, "least_unscreened_plasma_energy_over_polarisations_eV": 2.82, "polarisation_of_plasmon_and_onset": "along a", "lowest_plasmon_eV": 16.63, "interband_onset_eV": null, "reflectance_percent": {"450 nm": 49, "550 nm": 51, "633 nm": 56, "650 nm": 57}, "permittivity_at_633_nm": {"ε1": -1.1, "ε2": 20}, "interband_ε2": {"0.5 eV": 47, "0.75 eV": 48, "1 eV": 38, "1.25 eV": 30, "1.5 eV": 26, "2 eV": 19, "3 eV": 15, "5 eV": 9.4}, "plasmonic_quality_−ε1/ε2_at_633_nm": 0.06, "colour_CIELAB": {"L*": 77, "a*": 2, "b*": 3, "C*": 3}, "sunlight_absorbed_by_an_opaque_piece_percent": 42, "daylight_through_a_10_nm_film_percent": 24, "width_of_hyperbolic_range_eV": 0.0, "absorption_of_a_small_sphere_in_water_um2_per_um3": {"400 to 700 nm": 15, "700 to 1350 nm": 4.8}, "mean_interband_ε2_from_800_to_2500_nm": 38}, "ground_state": {"method": "r²SCAN", "program": "dft", "energy_above_hull_meV_per_atom": 78, "magnetic_order": "ferromagnetic"}, "notes_on_the_results": {"notes": ["The free electrons' plasma energy is 3.92 eV (4.7 along a, 2.8 along b and 4.0 along c). The plasmon is given for light polarised along a, where the crystal conducts best. That polarisation's ε₁ first rises through zero at 1.31 eV, but with an ε₂ of 24 that is too damped to count as a plasmon. The lowest zero that is sharp, or has little loss, is the plasmon at 16.63 eV.", "For light polarised along a, the ε₂ of the transitions between bands is already over 1 at 0.3 eV, the lowest energy that is looked at, so no onset is given. A clear window, in which it stays under 1 just above the plasmon, is looked for only where the plasmon lies under 5 eV.", "At 633 nm, by axis, ε is −6.3 + 21i along a, 6.7 + 23i along b and −3.7 + 17i along c. Depending on the polarisation, it reflects 61% along a, 52% along b and 56% along c, a contrast of 8 points by the unrounded values.", "The absorption of a small sphere of it in water has no strong, clear peak between 0.5 and 5 eV, but rises to 53 μm² per μm³ by 5 eV. The sphere's plasmon needs ε₁ near −3.5 and a small ε₂.", "From 0.44 eV to 4.62 eV, ε₁ is negative for one polarisation and positive for another, and that is the widest of several such stretches. But to count as hyperbolic it has to be larger in size than ε₂ in both, and no such range is 0.05 eV wide. Within that stretch it comes nearest at 0.64 eV, where ε is −23 + 46i along a, 19 + 39i along b and −0.94 + 86i along c."]}, "run_times": {"this_property": ["r²SCAN single point with independent-particle optics (5 atoms, 1,440 k-points, 45 empty bands, k·p interpolation between the k-points, spin-polarised): 42 min on 4 vCPUs (AMD EPYC)."]}}